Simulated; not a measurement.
{"formula": "TiCuAs2", "space_group": "P4/nmm", "property": "relaxed structure and formation energy", "method": {"name": "r²SCAN", "program": "dft", "known_error": "On compounds other than oxides and halides in our tests, it missed measured formation enthalpies by 0.06 eV per atom and volumes by 1.6% on average. Its competing phases and elements may have used any of our builds. Put on one zero, their energies agreed within 0.13 meV per atom in nine of ten, but about one magnetic run in fifty ended in another state."}, "notes": ["A learned potential took the relaxation's first steps, and DFT finished it. No distortion of lower symmetry was looked for, except any that an order of spins or orbitals brings, so the crystal may be unstable against one.", "The hull is built from a list of measured and predicted phases of these elements, in the same method. Most of those were relaxed by a learned potential and then loosely by DFT, which in a few left the potential's cell as it was.", "In our tests the cohesive energies of 22 transition metals missed by 0.4 eV per atom on average, and a compound carries its elements' errors in proportion.", "The states at the Fermi level are averaged over about 0.1 eV.", "A label such as As1 counts that element's sites, in the structure's order.", "The formation energy is relative to ω-Ti (lower in r²SCAN than its usual form), fcc Cu and black As (not its usual form).", "Our list of phases has no other structure of this formula, so none was compared."], "values": {"formation_energy_eV_per_atom": -0.451, "energy_above_hull_meV_per_atom": 82, "cohesive_energy_eV_per_atom": 4.03, "band_gap_eV": 0.0, "states_at_fermi_level_per_eV_per_atom": 0.47, "unenhanced_sommerfeld_coefficient_mJ_per_K2_per_mol_of_atoms": 1.11, "density_g_per_cm3": 6.97, "volume_Å3_per_atom": 15.57, "magnetic_order": "none", "dimensions_of_bonding": 3, "is_polar": false, "nearest_neighbours_Å": {"Cu–As": 2.5, "As–As": 2.6, "Ti–As": 2.69}, "neighbours": {"Ti": "8 As (4 at 2.69 and 4 at 2.77 Å) and 4 Cu at 3.21 Å", "Cu": "4 As at 2.50 Å, 4 Cu at 2.60 Å and 4 Ti at 3.21 Å [CuAs₄ tetrahedron, angles 95 to 117°]", "As1": "4 As at 2.60 Å and 4 Ti at 2.69 Å", "As2": "4 Cu at 2.50 Å and 4 Ti at 2.77 Å"}, "shortest_distances_of_other_pairs_Å": {"Ti–Ti": 3.68}, "lowest_mixture_of_other_formulas": [{"formula": "TiAs", "space_group": "P6_3/mmc", "share_of_atoms": 0.5, "formation_energy_eV_per_atom": -1.06, "structure_is_from": "the Materials Project"}, {"formula": "CuAs10", "space_group": "P-1", "share_of_atoms": 0.275, "formation_energy_eV_per_atom": -0.011, "structure_is_by_analogy": true}, {"formula": "Cu", "share_of_atoms": 0.225}], "energy_above_that_mixture_meV_per_atom": 82}, "structure": {"origin_choice": 2, "cell": {"a": 3.684, "c": 9.18}, "sites": [["Ti", "2c", 0.25, 0.25, 0.2859], ["Cu", "2a", 0.75, 0.25, 0], ["As", "2b", 0.75, 0.25, 0.5], ["As", "2c", 0.25, 0.25, 0.8165]], "relaxed_in": "r²SCAN", "before_relaxation": {"source": "a calculated one from the Alexandria database", "space_group": "P4/nmm", "origin_choice": 2, "cell": {"a": 3.721, "c": 9.152}, "sites": [["Ti", "2c", 0.25, 0.25, 0.2832], ["Cu", "2a", 0.75, 0.25, 0], ["As", "2b", 0.75, 0.25, 0.5], ["As", "2c", 0.25, 0.25, 0.8136]]}}, "notes_on_the_results": {"notes": ["Through its 8 As, Ti shares faces with 4 Ti, edges with 4 Ti and 4 Cu, and corners with 4 Ti and 8 Cu. Through its 4 As, Cu shares edges with 4 Ti and 4 Cu, and corners with 8 Ti and 4 Cu (Cu–As–Cu 95°).", "No lower state came from starting with parallel or opposed spins."]}, "run_times": {"relaxation_and_ground_state": ["The learned potential PET-MAD, first guess at the structure, which DFT may not use (8 atoms): 9 s on 4 vCPUs (AMD EPYC).", "r²SCAN single point, 9 runs: from 9 s (8 atoms, 72 k-points, spin-polarised) to 67 s (16 atoms, 128 k-points, spin-polarised, light settings) on 4 vCPUs, summing to 3.4 min.", "r²SCAN single point, 2 runs (16 atoms, 128 k-points, spin-polarised, light settings): 16 to 17 s each on 16 vCPUs (Intel Xeon).", "r²SCAN relaxation (8 atoms, 294 k-points, 5 steps): 17 s on 4 vCPUs (Intel Xeon).", "r²SCAN single point with band energies (8 atoms, 384 k-points, bands at 178 k-points): 10 s on 4 vCPUs (AMD EPYC).", "Together these used 25 vCPU-minutes."]}}